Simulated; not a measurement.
{"formula": "C8H8AgF3N4O3S", "space_group": "P-1", "property": "electric field gradients and quadrupole couplings", "method": {"name": "r²SCAN+rVV10", "program": "dft", "known_error": "In our tests on 74 crystals, 83 quadrupole couplings of various elements lay typically 10% from the measured ones, and within 25% four times in five, though small ones can be far off."}, "notes": ["The gradients are for atoms at rest. Vzz is the tensor's principal value of largest size. A coupling is the size of eQVzz/h, for the isotope's tabulated quadrupole moment Q (Stone, IAEA, INDC(NDS)-0833, 2021). A site's number counts its element's sites in the structure's order.", "Our tests had no ²H, and no ¹⁴N in a molecule. Where water or a CH₃, NH₃ or NH₄ group turns, a measured coupling is an average, and can be far smaller.", "The remaining notes are on the crystal's structure and ground state.", "r²SCAN+rVV10 puts Cu's and Ag's filled d levels too high, so such a compound's gap is typically 0.6 to 1.1 eV too narrow, and can close."], "caution": "Some of these results are doubtful; see the notes after them.", "values": {"sites": {"Ag": {"Vzz_1e21_V_per_m2": -15.9, "asymmetry": 0.27}, "C1": {"Vzz_1e21_V_per_m2": -1.61, "asymmetry": 0.15}, "C2": {"Vzz_1e21_V_per_m2": 1.46, "asymmetry": 0.69}, "C3": {"Vzz_1e21_V_per_m2": -3.8, "asymmetry": 0.57}, "C4": {"Vzz_1e21_V_per_m2": -2.8, "asymmetry": 0.74}, "C5": {"Vzz_1e21_V_per_m2": -4.13, "asymmetry": 0.07}, "C6": {"Vzz_1e21_V_per_m2": 2.11, "asymmetry": 0.51}, "C7": {"Vzz_1e21_V_per_m2": 3.85, "asymmetry": 0.66}, "C8": {"Vzz_1e21_V_per_m2": 1.14, "asymmetry": 0.52}, "O1": {"Vzz_1e21_V_per_m2": 11.9, "asymmetry": 0.25, "isotope": "17O", "quadrupole_coupling_size_MHz": 7.37, "highest_NQR_line_MHz": 2.18}, "O2": {"Vzz_1e21_V_per_m2": 11.7, "asymmetry": 0.32, "isotope": "17O", "quadrupole_coupling_size_MHz": 7.24, "highest_NQR_line_MHz": 2.13}, "O3": {"Vzz_1e21_V_per_m2": 12.0, "asymmetry": 0.33, "isotope": "17O", "quadrupole_coupling_size_MHz": 7.45, "highest_NQR_line_MHz": 2.19}, "N1": {"Vzz_1e21_V_per_m2": -4.96, "asymmetry": 0.72, "Vzz_axis": "at 89° to its shortest bond (to C)", "isotope": "14N", "quadrupole_coupling_size_MHz": 2.45, "highest_NQR_line_MHz": 2.28}, "N2": {"Vzz_1e21_V_per_m2": -4.23, "asymmetry": 0.96, "Vzz_axis": "at 55° to its shortest bond (to C)", "isotope": "14N", "quadrupole_coupling_size_MHz": 2.09, "highest_NQR_line_MHz": 2.07}, "N3": {"Vzz_1e21_V_per_m2": -5.44, "asymmetry": 0.51, "Vzz_axis": "at 55° to its shortest bond (to C)", "isotope": "14N", "quadrupole_coupling_size_MHz": 2.69, "highest_NQR_line_MHz": 2.36}, "N4": {"Vzz_1e21_V_per_m2": 9.1, "asymmetry": 0.86, "Vzz_axis": "at 58° to its shortest bond (to C)", "isotope": "14N", "quadrupole_coupling_size_MHz": 4.5, "highest_NQR_line_MHz": 4.34}, "H1": {"Vzz_1e21_V_per_m2": 2.79, "asymmetry": 0.05, "isotope": "2H", "quadrupole_coupling_size_MHz": 0.193, "highest_NQR_line_MHz": 0.147}, "H2": {"Vzz_1e21_V_per_m2": 2.71, "asymmetry": 0.04, "isotope": "2H", "quadrupole_coupling_size_MHz": 0.187, "highest_NQR_line_MHz": 0.142}, "H3": {"Vzz_1e21_V_per_m2": 2.68, "asymmetry": 0.03, "isotope": "2H", "quadrupole_coupling_size_MHz": 0.185, "highest_NQR_line_MHz": 0.141}, "H4": {"Vzz_1e21_V_per_m2": 2.83, "asymmetry": 0.08, "isotope": "2H", "quadrupole_coupling_size_MHz": 0.196, "highest_NQR_line_MHz": 0.15}, "H5": {"Vzz_1e21_V_per_m2": 2.68, "asymmetry": 0.09, "isotope": "2H", "quadrupole_coupling_size_MHz": 0.185, "highest_NQR_line_MHz": 0.143}, "H6": {"Vzz_1e21_V_per_m2": 2.77, "asymmetry": 0.03, "isotope": "2H", "quadrupole_coupling_size_MHz": 0.192, "highest_NQR_line_MHz": 0.145}, "H7": {"Vzz_1e21_V_per_m2": 2.83, "asymmetry": 0.05, "isotope": "2H", "quadrupole_coupling_size_MHz": 0.196, "highest_NQR_line_MHz": 0.149}, "H8": {"Vzz_1e21_V_per_m2": 2.67, "asymmetry": 0.05, "isotope": "2H", "quadrupole_coupling_size_MHz": 0.185, "highest_NQR_line_MHz": 0.141}, "S": {"Vzz_1e21_V_per_m2": 2.84, "asymmetry": 0.21, "isotope": "33S", "quadrupole_coupling_size_MHz": 4.76, "highest_NQR_line_MHz": 2.4}, "F1": {"Vzz_1e21_V_per_m2": 27.1, "asymmetry": 0.01}, "F2": {"Vzz_1e21_V_per_m2": 27.3, "asymmetry": 0.01}, "F3": {"Vzz_1e21_V_per_m2": 27.0, "asymmetry": 0.01}}}, "structure": {"cell": {"a": 8.232, "b": 8.414, "c": 9.093, "alpha": 95.04, "beta": 94.44, "gamma": 113.76}, "sites": [["Ag", "2i", 0.1924, 0.1024, 0.0358], ["C", "2i", 0.0119, 0.8984, 0.2764], ["C", "2i", 0.0871, 0.7393, 0.6348], ["C", "2i", 0.1181, 0.8503, 0.5139], ["C", "2i", 0.2406, 0.318, 0.7574], ["C", "2i", 0.233, 0.5797, 0.1479], ["C", "2i", 0.2708, 0.997, 0.5058], ["C", "2i", 0.2913, 0.0887, 0.3814], ["C", "2i", 0.4572, 0.248, 0.377], ["O", "2i", 0.2426, 0.8193, 0.9837], ["O", "2i", 0.4719, 0.9009, 0.1982], ["O", "2i", 0.4795, 0.7123, 0.9795], ["N", "2i", 0.0113, 0.1938, 0.6036], ["N", "2i", 0.1353, 0.1791, 0.8213], ["N", "2i", 0.1623, 0.0378, 0.266], ["N", "2i", 0.1728, 0.334, 0.6256], ["H", "2i", 0.0472, 0.2954, 0.3342], ["H", "2i", 0.0969, 0.6165, 0.5971], ["H", "2i", 0.1862, 0.8055, 0.7314], ["H", "2i", 0.3695, 0.4111, 0.8112], ["H", "2i", 0.3767, 0.0418, 0.5978], ["H", "2i", 0.4299, 0.3636, 0.4029], ["H", "2i", 0.4367, 0.7445, 0.5396], ["H", "2i", 0.5013, 0.2508, 0.2668], ["S", "2i", 0.3731, 0.7768, 0.0684], ["F", "2i", 0.1199, 0.6129, 0.2311], ["F", "2i", 0.1375, 0.4476, 0.0422], ["F", "2i", 0.3344, 0.5263, 0.2369]], "relaxed_in": "r²SCAN+rVV10", "starting_structure": "a measured one from the Crystallography Open Database"}, "ground_state": {"method": "r²SCAN+rVV10", "program": "dft", "energy_above_hull_meV_per_atom": 277, "magnetic_order": "none"}, "notes_on_the_results": {"notes": ["By Löwdin's projections, N1's p orbital along the axis of Vzz holds 1.43 electrons, and the two across it 1.16 each on average; N3's p orbital along the axis of Vzz holds 1.54 electrons, and the two across it 1.22 each on average; N4's p orbital along the axis of Vzz holds 0.96 electrons, and the two across it 1.41 each on average. These counts move charge from anions to cations, so they compare only between sites with like neighbours, and to about 0.03 electron. In our tests such counts followed large changes of a gradient, but not always those of about 10%.", "Where the asymmetry is near 1, Vzz's sign and axis say little.", "The remaining notes are on the crystal's structure and ground state.", "Its volume ends 5% smaller than in the measured structure from which it began. The calculation leaves out thermal and zero-point expansion."]}, "run_times": {"this_property": ["r²SCAN+rVV10 single point with electric field gradients (56 atoms, 64 k-points): 33 s on 16 vCPUs (AMD EPYC).", "r²SCAN+rVV10 single point (56 atoms, 64 k-points): 50 s on 16 vCPUs (AMD EPYC).", "Together these used 22 vCPU-minutes."]}}